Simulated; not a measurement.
{"formula": "EuIr2B2", "space_group": "Fddd", "property": "optical response and colour of a metal", "method": {"name": "r²SCAN", "program": "dft", "known_error": "In our tests on 21 metals, its reflectance near 633 nm missed the measured one by 4 percentage points in the median, but by 19 to 28 in copper, TiN and AuAl₂, and in an earlier test by 38 in VN."}, "notes": ["The spectrum is that of independent particles, without local fields or spin–orbit coupling. The free electrons' damping isn't calculated, but taken as 0.1 eV. The transitions between bands are smeared by 0.1 eV, and their lifetimes, which would smooth peaks and dips, are left out.", "A reflectance is a flat surface's at normal incidence, and the colour is that of its mirror reflection in daylight. They and ε are means over polarisations. The film is free-standing and has that mean ε, and the sunlight is AM1.5G. The sphere is far smaller than the wavelength, and a value for a range is a mean over photon energy. The dip is the lowest clear local minimum from 390 to 750 nm, and its place is only rough.", "These are the figures of the magnetic order that is given, and can change much with that order. The plasma energy and colour can be far off if the moments are false. r²SCAN misplaces the f levels of Eu, so the transitions from or to them are unreliable.", "The lowest plasmon is taken as the first energy at which ε₁ rises through zero with an ε₂ under 2, or under 5 if that zero is sharp. The strongest peak of energy loss can lie far higher. Over 8 eV ε₁ often grazes zero, so the plasmon can be many eV wide, and another zero could have counted. Its energy hasn't been tested against measurement.", "The remaining notes are on the crystal's structure and ground state.", "r²SCAN puts Eu's filled 4f levels too high, which narrows the gap of a compound of divalent Eu or closes it, and its volume can be 5% too small. It also binds trivalent Eu too weakly, by about 0.6 eV for each Eu atom beyond its usual error, in our test against measurement.", "r²SCAN can choose the wrong magnetic order in a metal."], "caution": "The crystal's structure or ground state is in some doubt; see the notes after the results.", "structure": {"origin_choice": 2, "cell": {"a": 6.041, "b": 9.346, "c": 10.639}, "sites": [["Eu", "8a", 0.125, 0.125, 0.125], ["Ir", "16g", 0.125, 0.125, 0.4941], ["B", "16f", 0.125, 0.4483, 0.125]], "relaxed_in": "r²SCAN", "starting_structure": "a measured one from the Crystallography Open Database"}, "values": {"unscreened_plasma_energy_of_free_electrons_eV": 2.5, "least_unscreened_plasma_energy_over_polarisations_eV": 2.02, "polarisation_of_plasmon_and_onset": "along b", "lowest_plasmon_eV": 16.19, "interband_onset_eV": null, "reflectance_percent": {"450 nm": 39, "550 nm": 39, "633 nm": 38, "650 nm": 38}, "permittivity_at_633_nm": {"ε1": 6.4, "ε2": 11}, "dip_in_reflectance": {"wavelength_nm": 590, "reflectance_percent": 38}, "interband_ε2": {"0.5 eV": 40, "0.75 eV": 39, "1 eV": 24, "1.25 eV": 19, "1.5 eV": 14, "2 eV": 11, "3 eV": 15, "5 eV": 6.6}, "colour_CIELAB": {"L*": 69, "a*": -1, "b*": -1, "C*": 2}, "sunlight_absorbed_by_an_opaque_piece_percent": 53, "daylight_through_a_10_nm_film_percent": 36, "width_of_hyperbolic_range_eV": 0.0, "absorption_of_a_small_sphere_in_water_um2_per_um3": {"400 to 700 nm": 12, "700 to 1350 nm": 7.8}, "mean_interband_ε2_from_800_to_2500_nm": 27}, "ground_state": {"method": "r²SCAN", "program": "dft", "energy_above_hull_meV_per_atom": 0, "magnetic_order": "ferromagnetic"}, "notes_on_the_results": {"notes": ["The free electrons' plasma energy is 2.50 eV (2.7 along a, 2.7 along b and 2.0 along c). The plasmon is given for light polarised along b, where the crystal conducts best. That polarisation's ε₁ first rises through zero at 0.46 eV, but with an ε₂ of 36 that is too damped to count as a plasmon. The lowest zero that is sharp, or has little loss, is the plasmon at 16.19 eV.", "Up to 8 eV, the mean ε₂ of the transitions between bands has a local peak of 16 at 3.1 eV. For light polarised along b, the ε₂ of the transitions between bands is already over 1 at 0.3 eV, the lowest energy that is looked at, so no onset is given. A clear window, in which it stays under 1 just above the plasmon, is looked for only where the plasmon lies under 5 eV.", "At 633 nm, depending on the polarisation, it reflects 38% along a, 37% along b and 39% along c, a contrast of 2 points.", "The absorption of a small sphere of it in water has no strong, clear peak between 0.5 and 5 eV, but rises to 54 μm² per μm³ by 5 eV. The sphere's plasmon needs ε₁ near −3.5 and a small ε₂.", "From 3.97 eV to 4.81 eV, ε₁ is negative for one polarisation and positive for another, and that is the widest of several such stretches. But to count as hyperbolic it has to be larger in size than ε₂ in both, and no such range is 0.05 eV wide. Within that stretch it comes nearest at 4.20 eV, where ε is 1.9 + 8.2i along a, 0.39 + 9.7i along b and −1.1 + 9.6i along c.", "The remaining notes are on the crystal's structure and ground state.", "Spin–orbit coupling takes the ground state's density of states at the Fermi level from 0.36 to 0.61 per eV per atom. So large a change may come from a sharp peak, and is then unreliable."]}, "run_times": {"this_property": ["r²SCAN single point with independent-particle optics (10 atoms, 576 k-points, 91 empty bands, spin-polarised): 22 min on 16 vCPUs (AMD EPYC)."]}}